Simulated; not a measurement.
{"formula": "CaGa2As2", "space_group": "R-3m", "property": "Bader charges", "method": {"name": "r²SCAN, with Bader's analysis of the density", "program": "our DFT code", "known_error": "In our tests on over 100 crystals, our DFT code's and VASP's mean charges of an element differed by 0.01 e in the median, and by about 0.3 e at most, in perchlorates, where our DFT code's match a calculation with all the electrons."}, "notes": ["A Bader charge is not an oxidation state: in a salt it's usually smaller, and in an alloy it also counts how the atoms share the space.", "Our own script averages the atoms' charges, and gives any maximum of the density on a bond between two like atoms of a non-metal or metalloid to those atoms."], "caution": "The crystal's structure or ground state is in some doubt; see the notes after the results.", "structure": {"cell": {"a": 3.988, "c": 24.962}, "sites": [["Ca", "3a", 0, 0, 0], ["Ga", "6c", 0, 0, 0.4513], ["As", "6c", 0, 0, 0.2563]], "relaxed_in": "r²SCAN", "starting_structure": "a calculated one from the Materials Project"}, "values": {"mean_charges_e": {"Ca": 1.43, "Ga": 0.54, "As": -1.26}, "mean_basin_volumes_Å3": {"Ca": 14.1, "Ga": 18.7, "As": 31.5}}, "ground_state": {"method": "r²SCAN", "program": "our DFT code", "energy_above_hull_meV_per_atom": 0, "magnetic_order": "none"}, "notes_on_the_results": {"notes": ["The remaining notes are on the crystal's structure and ground state.", "In r²SCAN, a gap as narrow as this crystal's is often half the real one, or less."]}, "run_times": {"this_property": ["Our DFT code, r²SCAN single point with Bader charges (5 atoms, 392 k-points): 9 s on 4 vCPUs (Intel Xeon)."]}}